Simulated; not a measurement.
{"formula": "Sr2BiFeO6", "space_group": "I4/m", "property": "band gap", "method": {"name": "HSE06, without phonons or spin–orbit coupling, but for the values that name the coupling", "program": "dft", "known_error": "In our tests on 44 magnetic insulators of 3d metals, HSE06 missed the measured gap, mostly an edge of absorption, by 0.7 eV on average, and was usually too wide."}, "notes": ["Whether the gap is direct is judged in the zone of the magnetic cell, which is twice as large as the crystal's primitive cell and folds its bands.", "That is with the moments along c, and is only an estimate, since a magnet's band edges may be other states in the two methods.", "The remaining notes are on the crystal's structure and ground state.", "r²SCAN+U can choose the wrong magnetic order, or give one to a crystal that really has none."], "caution": "The crystal's structure or ground state is in some doubt; see the notes after the results.", "structure": {"cell": {"a": 5.676, "c": 8.215}, "sites": [["Sr", "4d", 0, 0.5, 0.25], ["Bi", "2a", 0, 0, 0], ["Fe", "2b", 0, 0, 0.5], ["O", "4e", 0, 0, 0.255], ["O", "8h", 0.2039, 0.3076, 0]], "relaxed_in": "r²SCAN+U (U = 2.5 eV on Fe)", "starting_structure": "a calculated one from the Alexandria database"}, "values": {"band_gap_eV": 1.83, "gap_type": "direct", "least_direct_gap_eV": 1.83, "band_gap_with_spin_orbit_eV": 1.84, "sizes_of_the_largest_moments_within_atomic_spheres_μB": {"Fe": 4}}, "ground_state": {"method": "r²SCAN+U", "program": "dft", "energy_above_hull_meV_per_atom": 6, "band_gap_eV": 1.08, "band_gap_with_spin_orbit_eV": 1.09, "magnetic_order": "antiferromagnetic"}, "notes_on_the_results": {"notes": ["The gap with spin–orbit coupling is HSE06's, plus the 0.01 eV that the coupling adds to the gap in r²SCAN+U on this structure.", "The remaining notes are on the crystal's structure and ground state.", "The crystal lies 6 meV per atom above another structure of this formula, one from Alexandria in space group P2_1/c.", "In rougher runs, whose k-points may differ, another magnetic order lies only 2.7 meV per Fe above the one that is given, and has a gap in r²SCAN+U that is about 0.4 eV wider."]}, "run_times": {"this_property": ["HSE06 single point (20 atoms, 32 k-points, spin-polarised): 28 s on 16 vCPUs (AMD EPYC)."]}}